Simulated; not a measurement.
{"formula": "LiO2", "space_group": "Pnnm", "property": "orbital make-up of the electronic states", "method": {"name": "r²SCAN, with Löwdin's projections of the states", "program": "our DFT code", "known_error": "In our tests on 61 crystals, our DFT code and VASP agreed within 0.05 eV on a centre and 1 point on a share nine times in ten, but another choice of orbitals often changes a share by 10 to 60% of itself, and typically moves a centre by 0.1 eV, or by 0.3 for an early metal's d and 0.7 for a metal's p."}, "notes": ["Our DFT code projects the states on free atoms' orbitals, made orthogonal by Löwdin's method, and our own script averages over energy, so counts and shares are approximate.", "A shell's centre is the mean energy of the middle 80% of its filled states, over all its element's atoms, and its marks are the means around their 10% and 90% points. Its count includes its share of the bonds, so a formally empty shell has one too.", "What a shell has below the lowest energy that is counted, as in the 2s bands of N, O and F, is left out, so its count can be short.", "Energies are from the valence-band top, and states are counted down to −12 eV. A shell may have gaps between its marks, so its centre is a mean and needn't be a level. Weight in a distant band can pull a mark far out, and the centre too.", "The shares of the highest filled and the lowest empty state are means over any states that are degenerate with them. Those within 0.3 eV can differ, since a flatter band nearby can outweigh that state.", "The rest of the states lies in shells that aren't named, such as most elements' outer s, or in no orbital, as between the atoms. Most metals' empty p shells aren't projected on, so their neighbours' counts and shares take in part of that weight.", "The remaining notes are on the crystal's structure and ground state.", "r²SCAN can choose the wrong magnetic order, or give one to a crystal that really has none."], "caution": "The crystal's structure or ground state is in some doubt; see the notes after the results.", "values": {"filled_shells": {"O 2p": {"electrons_per_atom": 4.3, "centre_eV": -4.78, "lower_mark_eV": -7.8, "upper_mark_eV": -0.7}}, "shares_within_0.3_eV_of_the_valence_band_top_percent": {"O 2p": 99, "the rest": 1}, "shares_within_0.3_eV_of_the_conduction_band_bottom_percent": {"O 2p": 97, "the rest": 3}, "shares_of_the_highest_filled_state_percent": {"O 2p": 99, "the rest": 1}, "shares_of_the_lowest_empty_state_percent": {"O 2p": 97, "the rest": 3}}, "structure": {"cell": {"a": 4.052, "b": 4.835, "c": 2.741}, "sites": [["Li", "2a", 0, 0, 0], ["O", "4g", 0.1218, 0.4087, 0]], "relaxed_in": "r²SCAN", "starting_structure": "a calculated one from the Alexandria database"}, "ground_state": {"method": "r²SCAN", "program": "our DFT code", "energy_above_hull_meV_per_atom": 40, "magnetic_order": "antiferromagnetic"}, "notes_on_the_results": {"notes": ["The remaining notes are on the crystal's structure and ground state.", "In r²SCAN, a gap as narrow as this crystal's is often half the real one, or less."]}, "run_times": {"this_property": ["Our DFT code, r²SCAN single point with density of states (12 atoms, 294 k-points, 12×12×12 k-mesh for the density of states, spin-polarised): 22 s on 16 vCPUs (AMD EPYC)."]}}